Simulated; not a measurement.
{"material": "Pt(111) on TaN-ended TaN(10−11) (tungsten carbide structure)", "family": "metal films on ceramics with which they would react", "design": {"metal": "Pt(111)", "substrate": "theta-TaN(10-11):TaN"}, "interface": "Pt(111) on TaN-ended TaN(10−11) (tungsten carbide structure)", "metal_structure": "fcc", "model": "A clean film on a clean face, at 0 K. It is strained to a common cell with at least six of its atoms to a layer, and never to a smaller one or a multiple of that, even where the two lattices match, so it usually meets the face at many different sites. The work of adhesion is the work to part them, or twice the metal's surface energy if that is less. The contact angle follows from it by the Young–Dupré equation.", "method": "r²SCAN+rVV10 with PAW at 450 eV, in the DFT code. The learned potential PET-MAD searched for the face's reconstruction and the film's placing, and DFT relaxed the lowest that it found, with the ceramic's lower half held and the film's outer layers rigid. There is no dipole correction. Each material's crystal and surface energy, and an insulator's band edges, were calculated once beforehand, and aren't among this design's timed runs.", "check_against_measurements": {"summary": "This method failed its check. On 45 pairs that would react, changes in the work of adhesion were 1.3 J/m² from those of liquid drops, mostly read at second hand, where 0.45 was allowed and predicting none gives 0.94. Under half of the large changes had the right sign. The drops' works were divided by 0.78, for temperature. A real drop lies on the products of its reaction, while this film lies on the unreacted crystal. The angle was not scored, and the height and any barrier are unchecked.", "properties": {}}, "warnings": ["This face's ending names its highest atoms, or an ionic crystal's highest cation, which needn't make up its whole outer plane."], "work_of_adhesion_J_per_m2": 3.65, "work_to_part_J_per_m2": 3.65, "work_to_part_before_sides_relax_J_per_m2": 4.13, "work_to_part_by_PET_MAD_J_per_m2": 2.93, "given_back_as_sides_relax_J_per_m2": {"film": 0.18, "ceramic": 0.31}, "contact_angle_degrees": 43, "metal_surface_energy_J_per_m2": 2.1, "ceramic_surface_energy_mean_of_both_faces_J_per_m2": 3.71, "first_layer_above_highest_ceramic_atom_angstrom": 2.17, "first_layer_to_nearest_ceramic_atom": {"Pt–N": {"least_angstrom": 2.16, "mean_angstrom": 2.61, "film_atoms": 10, "film_atoms_near_the_least": 4, "near_means_within_angstrom": 0.35}, "Pt–Ta": {"least_angstrom": 2.55, "mean_angstrom": 2.73, "film_atoms": 10, "film_atoms_near_the_least": 9, "near_means_within_angstrom": 0.35}}, "in_the_top_angstrom_of_a_cell_of_the_bare_face": "1 N and 1 Ta", "area_angstrom2": 67.5, "film_principal_strains": [0.0512, -0.0382], "angle_as_laid_between_film_shortest_in_plane_bond_and_face_shortest_repeat_degrees": 16.2, "k_mesh": [5, 2, 1], "crystals": ["TaN is indexed in P-6m2, with a = 2.930 Å, c = 2.880 Å, as DFT relaxed it. It started from the Crystallography Open Database's entry 1538016, which PET-MAD relaxed first."], "structure_relaxed_by_PET_MAD": {"cell_angstrom": [[5.153, -2.737, 0.0], [4.038, 10.949, 0.0], [0.0, 0.0, 27.9]], "elements": ["N", "N", "N", "N", "N", "N", "Ta", "Ta", "Ta", "Ta", "Ta", "Ta", "N", "N", "N", "N", "N", "N", "Ta", "Ta", "Ta", "Ta", "Ta", "Ta", "N", "N", "N", "N", "N", "N", "Ta", "Ta", "Ta", "Ta", "Ta", "Ta", "N", "N", "N", "N", "N", "N", "Ta", "Ta", "Ta", "Ta", "Ta", "Ta", "N", "N", "N", "N", "N", "N", "Ta", "Ta", "Ta", "Ta", "Ta", "Ta", "Pt", "Pt", "Pt", "Pt", "Pt", "Pt", "Pt", "Pt", "Pt", "Pt", "Pt", "Pt", "Pt", "Pt", "Pt", "Pt", "Pt", "Pt", "Pt", "Pt", "Pt", "Pt", "Pt", "Pt", "Pt", "Pt", "Pt", "Pt", "Pt", "Pt", "Pt", "Pt", "Pt", "Pt", "Pt", "Pt", "Pt", "Pt", "Pt", "Pt"], "positions_angstrom": [[3.02, 5.892, 13.271], [5.078, 0.382, 13.219], [4.009, 3.151, 13.293], [0.978, 0.345, 13.284], [7.146, 5.872, 13.181], [6.069, 8.56, 13.288], [5.216, 6.662, 13.162], [2.054, 3.968, 13.24], [6.244, 3.973, 13.227], [3.162, 1.223, 13.235], [4.107, 9.387, 13.181], [4.219, -1.529, 13.189], [4.136, 7.845, 11.503], [6.209, 2.384, 11.533], [5.167, 5.111, 11.516], [2.097, 2.379, 11.529], [8.245, 7.84, 11.511], [3.144, -0.373, 11.521], [3.132, 5.906, 11.188], [5.207, 0.43, 11.172], [4.16, 3.173, 11.208], [1.117, 0.421, 11.189], [7.242, 5.895, 11.142], [6.196, 8.629, 11.184], [7.269, 4.334, 9.582], [4.2, 1.612, 9.591], [3.159, 4.343, 9.594], [5.251, -1.134, 9.588], [6.225, 7.083, 9.582], [5.185, 9.816, 9.591], [4.179, 7.867, 9.279], [6.268, 2.392, 9.279], [5.224, 5.13, 9.279], [2.16, 2.392, 9.279], [8.287, 7.867, 9.279], [3.204, -0.345, 9.279], [4.23, 6.318, 7.664], [6.319, 0.843, 7.664], [5.274, 3.58, 7.664], [2.211, 0.843, 7.664], [8.338, 6.318, 7.664], [7.293, 9.055, 7.664], [7.318, 4.36, 7.373], [4.254, 1.623, 7.373], [3.21, 4.36, 7.373], [5.299, -1.114, 7.373], [6.273, 7.097, 7.373], [5.229, 9.835, 7.373], [2.251, 5.562, 5.837], [4.34, 0.087, 5.837], [3.295, 2.825, 5.837], [0.232, 0.087, 5.837], [6.359, 5.562, 5.837], [5.314, 8.299, 5.837], [4.25, 6.325, 5.5], [6.339, 0.85, 5.5], [5.294, 3.588, 5.5], [2.231, 0.85, 5.5], [8.358, 6.325, 5.5], [7.313, 9.062, 5.5], [8.145, 9.509, 15.711], [5.958, 5.382, 15.556], [8.336, 6.808, 15.59], [5.592, 10.901, 15.385], [3.918, 1.246, 15.744], [6.258, 2.601, 15.545], [3.425, 6.756, 15.274], [5.806, 8.148, 15.464], [1.35, 2.634, 15.502], [3.711, 3.945, 15.526], [6.48, 9.512, 17.874], [4.397, 5.374, 17.844], [6.731, 6.762, 17.874], [9.115, 8.079, 17.894], [2.253, 1.274, 17.88], [4.668, 2.66, 17.929], [7.014, 4.019, 17.84], [4.182, 8.066, 17.742], [4.884, -0.105, 17.945], [2.084, 4.008, 17.858], [4.924, 9.508, 20.134], [2.794, 5.402, 20.134], [5.148, 6.771, 20.134], [7.501, 8.14, 20.134], [0.664, 1.297, 20.134], [3.017, 2.665, 20.134], [5.37, 4.034, 20.134], [7.724, 5.402, 20.134], [3.24, -0.072, 20.134], [5.594, 1.297, 20.134], [8.211, 9.508, 22.4], [6.081, 5.402, 22.4], [8.434, 6.771, 22.4], [5.635, 10.877, 22.4], [3.95, 1.297, 22.4], [6.304, 2.665, 22.4], [3.504, 6.771, 22.4], [5.858, 8.14, 22.4], [1.374, 2.665, 22.4], [3.727, 4.034, 22.4]]}, "structure_relaxed_by_DFT": {"cell_angstrom": [[5.153, -2.737, 0.0], [4.038, 10.949, 0.0], [0.0, 0.0, 27.9]], "elements": ["N", "N", "N", "N", "N", "N", "Ta", "Ta", "Ta", "Ta", "Ta", "Ta", "N", "N", "N", "N", "N", "N", "Ta", "Ta", "Ta", "Ta", "Ta", "Ta", "N", "N", "N", "N", "N", "N", "Ta", "Ta", "Ta", "Ta", "Ta", "Ta", "N", "N", "N", "N", "N", "N", "Ta", "Ta", "Ta", "Ta", "Ta", "Ta", "N", "N", "N", "N", "N", "N", "Ta", "Ta", "Ta", "Ta", "Ta", "Ta", "Pt", "Pt", "Pt", "Pt", "Pt", "Pt", "Pt", "Pt", "Pt", "Pt", "Pt", "Pt", "Pt", "Pt", "Pt", "Pt", "Pt", "Pt", "Pt", "Pt", "Pt", "Pt", "Pt", "Pt", "Pt", "Pt", "Pt", "Pt", "Pt", "Pt", "Pt", "Pt", "Pt", "Pt", "Pt", "Pt", "Pt", "Pt", "Pt", "Pt"], "positions_angstrom": [[3.014, 5.886, 13.266], [5.034, 0.362, 13.212], [3.964, 3.141, 13.308], [0.936, 0.323, 13.286], [7.147, 5.863, 13.155], [6.05, 8.547, 13.282], [5.244, 6.65, 13.119], [2.042, 3.979, 13.193], [6.273, 3.973, 13.177], [3.137, 1.244, 13.206], [4.117, 9.364, 13.146], [4.213, -1.534, 13.133], [4.136, 7.836, 11.5], [6.202, 2.386, 11.535], [5.17, 5.107, 11.506], [2.088, 2.382, 11.533], [8.249, 7.84, 11.514], [3.144, -0.37, 11.527], [3.135, 5.902, 11.181], [5.196, 0.431, 11.18], [4.154, 3.176, 11.214], [1.115, 0.416, 11.19], [7.243, 5.892, 11.135], [6.198, 8.628, 11.178], [7.274, 4.334, 9.578], [4.202, 1.615, 9.597], [3.162, 4.341, 9.598], [5.254, -1.13, 9.594], [6.227, 7.085, 9.578], [5.188, 9.818, 9.594], [4.179, 7.867, 9.279], [6.268, 2.392, 9.279], [5.224, 5.13, 9.279], [2.16, 2.392, 9.279], [8.287, 7.867, 9.279], [3.204, -0.345, 9.279], [4.23, 6.318, 7.664], [6.319, 0.843, 7.664], [5.274, 3.58, 7.664], [2.211, 0.843, 7.664], [8.338, 6.318, 7.664], [7.293, 9.055, 7.664], [7.318, 4.36, 7.373], [4.254, 1.623, 7.373], [3.21, 4.36, 7.373], [5.299, -1.114, 7.373], [6.273, 7.097, 7.373], [5.229, 9.835, 7.373], [2.251, 5.562, 5.837], [4.34, 0.087, 5.837], [3.295, 2.825, 5.837], [0.232, 0.087, 5.837], [6.359, 5.562, 5.837], [5.314, 8.299, 5.837], [4.25, 6.325, 5.5], [6.339, 0.85, 5.5], [5.294, 3.588, 5.5], [2.231, 0.85, 5.5], [8.358, 6.325, 5.5], [7.313, 9.062, 5.5], [8.156, 9.497, 15.675], [5.932, 5.367, 15.506], [8.31, 6.826, 15.553], [5.591, 10.891, 15.343], [3.938, 1.209, 15.72], [6.272, 2.568, 15.495], [3.401, 6.764, 15.218], [5.806, 8.156, 15.396], [1.38, 2.606, 15.441], [3.746, 3.873, 15.425], [6.462, 9.484, 17.789], [4.377, 5.355, 17.748], [6.716, 6.748, 17.801], [9.12, 8.082, 17.824], [2.261, 1.243, 17.802], [4.671, 2.642, 17.855], [7.001, 4.01, 17.771], [4.158, 8.05, 17.648], [4.912, -0.127, 17.867], [2.091, 3.989, 17.773], [4.916, 9.509, 20.033], [2.785, 5.403, 20.033], [5.139, 6.772, 20.033], [7.492, 8.14, 20.033], [0.655, 1.297, 20.033], [3.008, 2.666, 20.033], [5.362, 4.035, 20.033], [7.715, 5.403, 20.033], [3.231, -0.071, 20.033], [5.585, 1.297, 20.033], [8.202, 9.509, 22.299], [6.072, 5.403, 22.299], [8.425, 6.772, 22.299], [5.626, 10.878, 22.299], [3.941, 1.298, 22.299], [6.295, 2.666, 22.299], [3.495, 6.772, 22.299], [5.849, 8.141, 22.299], [1.365, 2.666, 22.299], [3.718, 4.035, 22.299]]}, "notes_on_the_results": {"warnings": ["By PET-MAD's energies of known phases, these two would react, by 0.19 eV an atom. This is their contact before any new phase has grown."]}, "run_times": ["search of a film's placings with PET-MAD (100 atoms): 47 s on 16 vCPUs (Intel Xeon).", "r²SCAN+rVV10 relaxation of a slab, 5 runs (40 to 100 atoms): 39 to 308 s each on 16 vCPUs (AMD EPYC, Intel Xeon)."]}